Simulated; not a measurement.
{"formula": "K4PdAs2S8", "space_group": "P-1", "property": "effective masses", "method": {"name": "r²SCAN+rVV10 without spin–orbit coupling or phonons, as the bare bands' conductivity masses, averaged over each edge's carriers at 300 K", "program": "The DFT code and BoltzTraP2 26.3.1", "known_error": "We have no test on bands as narrow as its holes', whose masses depend strongly on the functional, and whose real carriers often hop as small polarons, while in our tests the electrons' masses of 12 semiconductors were 8% off HSE06's."}, "notes": ["A carrier's mass is the harmonic mean over directions.", "The distance to the next band is the least at one k-point, among the states within 0.1 eV of the edge.", "Coordinates of k are in the reciprocal axes of the conventional cell.", "The remaining notes are on the crystal's structure and ground state.", "The gap in r²SCAN+rVV10 is typically 20 to 30% too narrow, by our tests."], "structure": {"cell": {"a": 6.366, "b": 6.894, "c": 9.089, "alpha": 88.05, "beta": 82.96, "gamma": 84.06}, "sites": [["K", "2i", 0.2477, 0.7902, 0.5292], ["K", "2i", 0.2985, 0.3394, 0.1378], ["Pd", "1a", 0, 0, 0], ["As", "2i", 0.1717, 0.2782, 0.7359], ["S", "2i", 0.1497, 0.8136, 0.1902], ["S", "2i", 0.2133, 0.5531, 0.8238], ["S", "2i", 0.2476, 0.266, 0.4994], ["S", "2i", 0.331, 0.0377, 0.8615]], "relaxed_in": "r²SCAN+rVV10", "starting_structure": "a calculated one from the Open Quantum Materials Database"}, "values": {"electron_mass_mₑ": 1.6, "electron_masses_by_direction_mₑ": {"at 10° from the normal to the bc plane": 0.72, "at 10° from c": 3.4, "at 6° from the normal to the ac plane": 5.3}, "electron_density_of_states_mass_mₑ": 2.1, "effective_density_of_conduction_states_at_300_K_per_cm3": 7.8e+19, "conduction_bottom_at": "zone-boundary point k = (0.5, 0, 0)", "distance_to_the_next_conduction_band_eV": 0.53, "hole_mass_mₑ": 3.6, "hole_masses_by_direction_mₑ": {"at 6° from b": 1.8, "at 17° from c": 4.8, "at 18° from the normal to the bc plane": 12}, "hole_density_of_states_mass_mₑ": 4.8, "effective_density_of_valence_states_at_300_K_per_cm3": 2.6e+20, "valence_top_at": "zone-boundary point k = (0.5, 0, 0)", "distance_to_the_next_valence_band_eV": 0.04}, "ground_state": {"method": "r²SCAN+rVV10", "program": "dft", "energy_above_hull_meV_per_atom": 0, "magnetic_order": "none"}, "run_times": {"this_property": ["r²SCAN+rVV10 single point with band energies, 5 runs (15 atoms, 24 k-points): from 13 s (bands at 292 k-points) to 31 s (bands at 74 k-points) on 16 vCPUs, summing to 93 s.", "BoltzTraP2, band interpolation and Boltzmann transport (15 atoms, 4 bands, 602 irreducible k-points): 6 s on 4 vCPUs (AMD EPYC).", "Together these used 25 vCPU-minutes."]}}